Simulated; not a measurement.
{"formula": "C14H14INO", "space_group": "P2_1", "property": "orbital make-up of the electronic states", "method": {"name": "r²SCAN+rVV10, with Löwdin's projections of the states", "program": "our DFT code", "known_error": "In our tests on 61 crystals, our DFT code and VASP agreed within 0.05 eV on a centre and 1 point on a share nine times in ten, but another choice of orbitals often changes a share by 10 to 60% of itself, and typically moves a centre by 0.1 eV, or by 0.3 for an early metal's d and 0.7 for a metal's p."}, "notes": ["Our DFT code projects the states on free atoms' orbitals, made orthogonal by Löwdin's method, and our own script averages over energy, so counts and shares are approximate.", "A shell's centre is the mean energy of the middle 80% of its filled states, over all its element's atoms, and its marks are the means around their 10% and 90% points. Its count includes its share of the bonds, so a formally empty shell has one too.", "Energies are from the valence-band top, and states are counted down to −12 eV. A shell may have gaps between its marks, so its centre is a mean and needn't be a level. Weight in a distant band can pull a mark far out, and the centre too.", "The shares of the highest filled and the lowest empty state are means over any states that are degenerate with them. Those within 0.3 eV can differ, since a flatter band nearby can outweigh that state.", "The rest of the states lies in shells that aren't named, such as most elements' outer s, or in no orbital, as between the atoms.", "These states are calculated without spin–orbit coupling, which would split I 5p.", "The remaining notes are on the crystal's structure and ground state.", "In a crystal of molecules, the gap in r²SCAN+rVV10 was typically 35 to 45% narrower than by G₀W₀ in our tests."], "caution": "Some of these results are doubtful; see the notes after them.", "structure": {"cell": {"a": 6.901, "b": 8.353, "c": 11.146, "beta": 106.01}, "sites": [["C", "2a", 0.0146, 0.0049, 0.1547], ["C", "2a", 0.0142, 0.5306, 0.0812], ["C", "2a", 0.0491, 0.4435, 0.6436], ["C", "2a", 0.035, 0.5, 0.3001], ["C", "2a", 0.0909, 0.4821, 0.974], ["C", "2a", 0.1075, 0.44, 0.7735], ["C", "2a", 0.1472, 0.9001, 0.7704], ["C", "2a", 0.1333, 0.0158, 0.4156], ["C", "2a", 0.1781, 0.9392, 0.9094], ["C", "2a", 0.168, 0.5085, 0.2112], ["C", "2a", 0.2002, 0.075, 0.2156], ["C", "2a", 0.2543, 0.0805, 0.3447], ["C", "2a", 0.2686, 0.4065, 0.9746], ["C", "2a", 0.308, 0.6473, 0.2308], ["H", "2a", 0.0251, 0.1585, 0.9294], ["H", "2a", -0.0115, 0.6214, 0.3172], ["H", "2a", 0.1444, 0.3938, 0.5901], ["H", "2a", 0.1139, 0.7731, 0.7532], ["H", "2a", 0.1155, 0.4486, 0.39], ["H", "2a", 0.1986, 0.8303, 0.966], ["H", "2a", 0.1818, 0.0237, 0.5165], ["H", "2a", 0.2812, 0.9271, 0.7404], ["H", "2a", 0.252, 0.3973, 0.2129], ["H", "2a", 0.2505, 0.759, 0.2623], ["H", "2a", 0.3109, 1.0145, 0.9455], ["H", "2a", 0.2973, 0.1237, 0.163], ["H", "2a", 0.3853, 0.314, 0.83], ["H", "2a", 0.3924, 0.3709, 0.0526], ["O", "2a", 0.4696, 0.6468, 0.2065], ["N", "2a", 0.2791, 0.3817, 0.8547], ["I", "2a", 0.4769, 0.698, 0.5608]], "relaxed_in": "r²SCAN+rVV10", "starting_structure": "a measured one from the Crystallography Open Database"}, "values": {"filled_shells": {"C 2p": {"electrons_per_atom": 2.8, "centre_eV": -5.11, "lower_mark_eV": -9.4, "upper_mark_eV": -1.6}, "H 1s": {"electrons_per_atom": 0.7, "centre_eV": -5.89, "lower_mark_eV": -10.2, "upper_mark_eV": -2.7}, "O 2p": {"electrons_per_atom": 4.6, "centre_eV": -4.45, "lower_mark_eV": -7.7, "upper_mark_eV": -1.2}, "N 2p": {"electrons_per_atom": 3.5, "centre_eV": -5.99, "lower_mark_eV": -10.1, "upper_mark_eV": -0.9}, "I 5p": {"electrons_per_atom": 5.0, "centre_eV": -2.01, "lower_mark_eV": -4.6, "upper_mark_eV": -0.8}}, "shares_within_0.3_eV_of_the_valence_band_top_percent": {"C 2p": 72, "N 2p": 17, "I 5p": 6, "H 1s": 2, "the rest": 2}, "shares_within_0.3_eV_of_the_conduction_band_bottom_percent": {"C 2p": 66, "O 2p": 15, "I 5p": 5, "H 1s": 3, "N 2p": 1, "the rest": 11}, "shares_of_the_highest_filled_state_percent": {"C 2p": 72, "N 2p": 16, "I 5p": 9, "H 1s": 2, "the rest": 2}, "shares_of_the_lowest_empty_state_percent": {"C 2p": 58, "O 2p": 21, "I 5p": 6, "H 1s": 3, "the rest": 12}}, "ground_state": {"method": "r²SCAN+rVV10", "program": "our DFT code", "energy_above_hull_meV_per_atom": 206, "magnetic_order": "none"}, "notes_on_the_results": {"notes": ["What a shell has below the lowest energy that is counted, as in the 2s bands of N, O and F, is left out, so its count can be short. That limit may run through a band here, so the marks and centres of H 1s and N 2p may depend on it.", "The remaining notes are on the crystal's structure and ground state.", "Its volume ends 8% smaller than in the measured structure from which it began. The calculation leaves out thermal and zero-point expansion."]}, "run_times": {"this_property": ["Our DFT code, r²SCAN+rVV10 single point with density of states (62 atoms, 36 k-points, 378-point k-mesh for the density of states): 8.2 min on 16 vCPUs (Intel Xeon)."]}}